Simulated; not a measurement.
{"title": "Selective deposition: a molecule's loss from a full layer of SiMe₂(nOct)(NMe₂) [(dimethylamino)dimethyl(octyl)silane] on amorphous Al₂O₃ with 7.2 OH per nm², by H₂ [hydrogen]", "notation": "A star marks what is bound to the surface. Where an atom or a bond is called the face's, it may be the layer's.", "scope": "Only a few sorts of loss were searched, and “the by-product” is whatever leaves the layer. No other isomer of what leaves was searched.", "series": [{"series": "Selective deposition: a molecule's loss from a layer of SiMe₂(nOct)(NMe₂) [(dimethylamino)dimethyl(octyl)silane] on each surface, by H₂ [hydrogen]", "what_changes": "the surface"}, {"series": "Selective deposition: a molecule's loss from a layer of each inhibitor on amorphous Al₂O₃ with 7.2 OH per nm², by H₂ [hydrogen]", "what_changes": "the inhibitor"}, {"series": "Selective deposition: a molecule's loss from a layer of SiMe₂(nOct)(NMe₂) [(dimethylamino)dimethyl(octyl)silane] on amorphous Al₂O₃ with 7.2 OH per nm², by each co-reactant", "what_changes": "the co-reactant"}], "method": {"slab": "The slab was cut from a glass that the learned potential PET-MAD-S 1.6 quenched from the melt, and that r²SCAN+rVV10 relaxed to zero stress. Its lower part is held, and carries three split water molecules. That potential placed the water, and annealed the slab, and r²SCAN+rVV10 then chose among several forms. It carries a layer of SiC₁₀H₂₃ from SiMe₂(nOct)(NMe₂), held by Si–O bonds, in place of some of the face's H (SiMe₂(nOct)(NMe₂) + H* → SiC₁₀H₂₃* + C₂H₇N), with 3 in the cell, or 2.7 per nm². Learned potentials proposed that packing, and it's full by our own criterion. For each sort of loss up to three molecules were tried, from the half that the potential finds better held (or the nearest pairs, for a disulfide), and the easiest is given. A weaker one may go sooner, and the last ones later. For this record DFT relaxed all but the 52 held atoms of the slab's 210 (Al₃₆Si₃C₃₀H₈₀O₆₁), in a periodic cell of 10.36 by 10.70 Å at 90° (1.11 nm²) that is 37.5 Å high.", "dft": "Plane-wave PAW DFT, with a cutoff of 540 eV (around which the plane waves fade out), the Γ point alone, Gaussian smearing of 0.01 eV and a dipole correction. Each gas is one molecule in a box, at the same cutoff. Structures were converged on r²SCAN+rVV10's own forces, to 0.03 eV/Å unless a doubt says otherwise, by our optimiser, in which a learned potential only chooses the next point. Each energy is then a single point with a search for lower electronic states, magnetic ones included. The values in HSE06-D3(BJ), optB88-vdW, rev-vdW-DF2 and ωB97M-V are such single points on r²SCAN+rVV10's structures, and not those methods' own minima or saddles.", "search_for_poses": "The bound state is the lowest unreacted one that the searches for reactions met, so only places near the reacting sites were tried.", "search_for_reactions": "The sorts of reaction were chosen by rule, from the molecule's groups and the face's sites. Each was searched with the potential PET-MAD (PET-MAD-S 1.6, learned from r²SCAN without spin), with D3(BJ) added, from many docked starts at a few sites of each kind, by climbing from half-made bonds and by driving them. DFT followed the likeliest paths of the likeliest sorts, going by their tops and by how firmly their products are held. A product is its own path's, and a lower one may lie at another site. A saddle has a negative curvature in DFT, and was followed down on both sides. No barrier was searched for between the gas, the bound state and a path's own start. A lower path, or another reaction altogether, may exist.", "warnings": "The optimiser's points go through the program's interface for dynamics, which can warn of a trajectory's energy whenever the search jumps to an unrelated structure. A real change of electronic state at a given structure shows against its single point, and is then listed as a doubt.", "states": "All of these are r²SCAN+rVV10's, unless a key names another method. An atom's number is its place in the cell, and a bonded neighbour is any atom within about 1.3 times the sum of the covalent radii, which at a saddle can be a mere contact. Energies count from the surface before the step, with any arriving gas far away. An imaginary wavenumber is from DFT's curvature along a direction that the optimiser's model gave, so its size is a lower limit. A slab's gap and edges are those of the whole thin slab at its k-points, surface states and underside included, so they aren't the material's own. Where a molecule has no bound empty level, its LUMO is a state of its box. The dipole is the whole cell's, and is positive where its positive end is on top. Lists of vibrations hold the other atoms still, and so can give a smaller imaginary one. Positions are those of the molecule and the atoms that hold it, with the vacuum along +z."}, "known_errors": ["This method's transition states missed our check against measurements: r²SCAN+rVV10 put 18 of 19, mostly of small molecules on silicon and metals, lower against the gas than experiments do, and was off by 0.38 eV on average (76% of their mean size, or 3.7 decades in a rate at 250 °C), and rev-vdW-DF2 by 0.30 eV (59%). A second check judged r²SCAN+rVV10's mean errors by pass marks that we fixed beforehand. Its measurements are mostly of small molecules, and its desorptions mostly of weakly bound ones, near 200 K. The 55 free-energy barriers to desorption from metals were 22% off, mostly too high, which passes, but is no better than guessing one value for all (rev-vdW-DF2 was 30% off, mostly too low, and misses). Without Au and Ag r²SCAN+rVV10's error is 32%, which would miss. The 31 on bare oxides and graphite were 18% off, which passes (rev-vdW-DF2 was 29% off, and misses). The 20 prefactors of desorption were 1.5 decades off, mostly too high, which only just passes, but is no better than guessing one value for all. The 16 free-energy barriers to a first reaction on metals were 26% off, mostly too low, which misses (rev-vdW-DF2 was 26% off, mostly too low, and misses). The 14 free-energy barriers to a layer's decomposition on metals were 51% off, mostly too high, which misses, and is no better than guessing one value for all (rev-vdW-DF2 was 50% off, and misses). The worst was four times too high, in a perfect layer that left its fragments no free site, and 3 more layers gave no value. The 10 chances that a precursor reacts at a collision were 4.2 decades off, too high in 8, which misses, and is no better than guessing one value for all (rev-vdW-DF2 was 4.0 decades off, too high in 8, and misses). About half of those references are our estimates from the dose that saturates a face, whereas the calculation is for its best site. The 12 chances that H₂ or CH₄ reacts at a collision with a metal were 1.6 decades off, too high in 12, which passes (rev-vdW-DF2 was 1.0 decades off, too high in 10, and passes). The 43 full layers' densities were 27% off, which misses. On metals the outcome was right for 42 of 43 molecules that react on heating, and 18 of 27 that leave whole, which misses. Another 5 of its slowest cases hadn't ended. No rate was checked for a precursor of Mo, Ru or Hf, on a native oxide, or for any precursor on a layer.", "Outside the rates, energies are electronic ones, extrapolated to no smearing, with no zero-point, thermal or entropy terms and no spin–orbit coupling. They hold for this slab and coverage, and the slab's size wasn't varied for this case.", "The layer is one small, perfect patch, and its neighbours' rearranging adds noise to every energy. A molecule beside a gap, a step or an earlier loss may go much sooner. One that has made further bonds to the face or to its neighbours, which this layer leaves out, may go much later.", "These are calculated steps on ideal slabs, and no forecast of whether or where a film grows, even where the methods agree. A rule that we built on such steps called 22 of 50 published cases of selective deposition rightly (44%), where always saying “no selectivity” gets 25.", "The Al₂O₃ slab isn't in its lowest form. The values here count from the slab as it was prepared, unless they say otherwise."], "doubts": ["This is one patch of 1.1 nm² of one glass, whose sites differ from each other and from other patches'.", "Some of these results are doubtful; see the notes after them."], "binding": {"value": {"quantity": "adsorption energy, which is negative where it binds. With its sign turned it's the barrier to desorption, if none lies in the way of adsorption", "eV": {"r²SCAN+rVV10": -0.16, "HSE06-D3(BJ)": -0.17, "optB88-vdW": -0.17, "rev-vdW-DF2": -0.12, "ωB97M-V": -0.21}, "agreement": "The slab's 5 methods with dispersion agree on the sign, and span 0.09 eV, or 56% of r²SCAN+rVV10's value."}, "held_by": "no bond or hydrogen bond, going by distances", "shortest_distances_Å": {"its H to the face's Al": 2.9}, "states": {"the surface alone": {"bonded_neighbours_Å": {"Al63": "O66 1.78, O48 1.82, O79 1.82, O77 1.85, O52 1.97"}, "bader_charges_e": {"Al63": 2.59}, "gap_eV": {"r²SCAN+rVV10": 4.01, "HSE06-D3(BJ)": 4.86}, "band_edges_from_the_vacuum_eV": {"r²SCAN+rVV10": {"highest_filled": -6.16, "lowest_empty": -2.15}, "HSE06-D3(BJ)": {"highest_filled": -6.79, "lowest_empty": -1.93}}, "dipole_e_Å": -0.27}, "the free molecule": {"bonded_neighbours_Å": {"H211": "H212 0.74", "H212": "H211 0.74"}, "bader_charges_e": {"H211": 0.0, "H212": 0.0}, "homo_lumo_gap_eV": {"r²SCAN+rVV10": 10.91, "HSE06-D3(BJ)": 11.49}}, "the bound molecule": {"bonded_neighbours_Å": {"Al63": "O79 1.79, O66 1.79, O48 1.83, O77 1.85, O52 1.99", "H211": "H212 0.75", "H212": "H211 0.75"}, "bader_charges_e": {"Al63": 2.6, "H211": 0.04, "H212": -0.04, "sum over the atoms from the gas": -0.01}, "gap_eV": {"r²SCAN+rVV10": 3.97, "HSE06-D3(BJ)": 4.8}, "dipole_e_Å": -0.3}}, "vibrations": {"method": "r²SCAN+rVV10, harmonic, with imaginary wavenumbers written as negative", "moving_atoms": "H3O2", "zero_point_energy_less_the_reactants_eV": 0.1, "wavenumbers_per_cm": [4300, 2470, 1398, 981, 745, 678, 509, 479, 431, 402, 354, 298, 287, 272, 186]}, "positions_Å": "O48 -0.71 12.01 12.21; O52 2.22 12.13 13.28; Al63 0.29 11.92 13.73; O66 0.88 10.24 13.54; O77 -1.03 11.55 14.97; O79 0.14 13.59 14.38; H211 1.53 11.87 16.42; H212 2.01 11.45 16.02"}, "reactions": [{"sort": "the group's replacement by the co-reactant", "equation": "C₁₀H₂₃OSi* + H₂ → C₁₀H₂₄OSi + H*", "reacting_bonds": {"where_the_path's_search_began": "at an Al atom bonded to five O, for the second molecule that was tried", "bonds_to_form": ["H212–O107", "H211–Al73"], "bonds_to_break": ["H211–H212"], "bonds_free_to_break_or_stay": ["O107–Al73"]}, "outcome": "One saddle was found on the path.", "doubts": ["Some of these results are doubtful; see the notes after them."], "values": [{"quantity": "barrier, from the bound molecule to the highest saddle", "eV": {"r²SCAN+rVV10": 1.82, "HSE06-D3(BJ)": 1.8, "optB88-vdW": 1.87, "rev-vdW-DF2": 1.77, "ωB97M-V": 1.94}, "agreement": "The slab's 5 methods with dispersion span 0.17 eV, or 9% of r²SCAN+rVV10's value."}, {"quantity": "energy of the highest saddle, from the reactants apart", "eV": {"r²SCAN+rVV10": 1.65, "HSE06-D3(BJ)": 1.63, "optB88-vdW": 1.71, "rev-vdW-DF2": 1.65, "ωB97M-V": 1.73}, "agreement": "The slab's 5 methods with dispersion agree on the sign, and span 0.10 eV, or 6% of r²SCAN+rVV10's value."}, {"quantity": "reaction energy with all the products on the surface, from the reactants apart", "eV": {"r²SCAN+rVV10": 1.56, "HSE06-D3(BJ)": 1.49, "optB88-vdW": 1.58, "rev-vdW-DF2": 1.54, "ωB97M-V": 1.51}, "agreement": "The slab's 5 methods with dispersion agree on the sign, and span 0.09 eV, or 6% of r²SCAN+rVV10's value."}, {"quantity": "reaction energy with the by-product in the gas, from the reactants apart", "eV": {"r²SCAN+rVV10": 2.58, "HSE06-D3(BJ)": 2.54, "optB88-vdW": 3.04, "rev-vdW-DF2": 2.35, "ωB97M-V": 2.8}, "agreement": "The slab's 5 methods with dispersion agree on the sign, and span 0.69 eV, or 27% of r²SCAN+rVV10's value."}, {"quantity": "desorption energy of the by-product, which includes the surface's relaxation afterwards, with no barrier searched for", "eV": {"r²SCAN+rVV10": 1.02, "HSE06-D3(BJ)": 1.06, "optB88-vdW": 1.46, "rev-vdW-DF2": 0.8, "ωB97M-V": 1.29}, "agreement": "The slab's 5 methods with dispersion agree on the sign, and span 0.66 eV, or 65% of r²SCAN+rVV10's value."}], "states": [{"state": "the path's start", "is": "a minimum", "energy_eV": -0.14, "lengths_Å": {"H212–O107": 3.25, "H211–Al73": 4.05, "H211–H212": 0.75, "O107–Al73": 1.79}, "bonded_neighbours_Å": {"Al73": "O107 1.79, O76 1.87, O82 1.89, O57 1.91, O85 1.96", "O107": "Si177 1.63, Al73 1.79", "H211": "H212 0.75", "H212": "H211 0.75"}, "bader_charges_e": {"Al73": 2.6, "O107": -1.68, "H211": 0.03, "H212": -0.04, "sum over the atoms from the gas": -0.01}, "gap_eV": {"r²SCAN+rVV10": 4.08, "HSE06-D3(BJ)": 4.92}, "dipole_e_Å": -0.25}, {"state": "the saddle", "is": "a saddle", "energy_eV": 1.65, "lengths_Å": {"H212–O107": 1.1, "H211–Al73": 1.85, "H211–H212": 1.2, "O107–Al73": 2.02}, "angles_deg": {"H211–H212–O107": 144, "Al73–O107–H212": 71, "H212–H211–Al73": 77, "O107–Al73–H211": 69}, "imaginary_wavenumber_per_cm": 628, "bonded_neighbours_Å": {"Al73": "H211 1.85, H212 1.96, O57 1.90, O76 1.90, O85 1.92, O82 1.94, O107 2.02", "O107": "H212 1.10, Si177 1.67, Al73 2.02", "H211": "Al73 1.85", "H212": "O107 1.10, Al73 1.96"}, "bader_charges_e": {"Al73": 2.58, "O107": -1.54, "H211": -0.63, "H212": 0.5}, "gap_eV": {"r²SCAN+rVV10": 3.98, "HSE06-D3(BJ)": 4.75}, "dipole_e_Å": -0.12}, {"state": "the path's end", "is": "a minimum", "energy_eV": 1.56, "lengths_Å": {"H212–O107": 0.97, "H211–Al73": 1.68, "H211–H212": 1.85, "O107–Al73": 2.2}, "bonded_neighbours_Å": {"Al73": "H211 1.68, O57 1.88, O76 1.92, O85 1.93, O82 1.98, O107 2.20", "O107": "H212 0.97, Si177 1.69, Al73 2.20", "H211": "Al73 1.68", "H212": "O107 0.97"}, "bader_charges_e": {"Al73": 2.56, "O107": -1.49, "H211": -0.74, "H212": 0.6}, "gap_eV": {"r²SCAN+rVV10": 3.96, "HSE06-D3(BJ)": 4.74}, "dipole_e_Å": 0.05}, {"state": "the surface after the step", "is": "a minimum", "lengths_Å": {"H211–Al73": 1.64}, "bonded_neighbours_Å": {"Al73": "H211 1.64, O76 1.88, O57 1.89, O82 1.91, O85 1.98", "H211": "Al73 1.64"}, "bader_charges_e": {"Al73": 2.54, "H211": -0.75}, "gap_eV": {"r²SCAN+rVV10": 3.92, "HSE06-D3(BJ)": 4.78}, "band_edges_from_the_vacuum_eV": {"r²SCAN+rVV10": {"highest_filled": -6.15, "lowest_empty": -2.23}, "HSE06-D3(BJ)": {"highest_filled": -6.79, "lowest_empty": -2.01}}, "dipole_e_Å": -0.33}, {"state": "the leaving gas", "is": "a molecule of SiC₁₀H₂₄O", "lengths_Å": {"H212–O107": 0.96}, "bonded_neighbours_Å": {"O107": "H212 0.96, Si177 1.66", "H212": "O107 0.96"}, "bader_charges_e": {"O107": -1.43, "H212": 0.58}, "homo_lumo_gap_eV": {"r²SCAN+rVV10": 6.5, "HSE06-D3(BJ)": 6.84}}], "vibrations_at_its_top": {"method": "r²SCAN+rVV10, harmonic, with imaginary wavenumbers written as negative", "moving_atoms": "C10H25AlOSi", "zero_point_energy_less_the_reactants_eV": 0.12, "wavenumbers_per_cm": [3124, 3094, 3092, 3082, 3077, 3072, 3056, 3051, 3038, 3035, 3023, 3016, 3011, 3008, 3004, 3001, 2998, 2997, 2990, 2989, 2980, 2977, 2961, 2022, 1498, 1490, 1486, 1482, 1480, 1472, 1470, 1465, 1463, 1454, 1448, 1443, 1438, 1436, 1397, 1385, 1378, 1374, 1345, 1336, 1329, 1325, 1317, 1292, 1281, 1267, 1261, 1255, 1235, 1230, 1197, 1176, 1124, 1093, 1085, 1070, 1045, 1031, 1022, 1002, 941, 929, 927, 898, 864, 847, 829, 806, 789, 778, 765, 752, 741, 732, 726, 681, 674, 637, 540, 511, 430, 422, 406, 371, 346, 323, 312, 279, 263, 254, 250, 245, 236, 211, 194, 177, 167, 156, 153, 137, 121, 116, 103, 90, 85, 62, 60, 53, 34, -562]}, "positions_Å": {"the saddle": "O57 2.71 8.57 13.06; Al73 2.87 8.40 14.95; O76 3.49 6.60 14.87; O82 1.00 7.98 15.23; O85 4.48 9.44 14.84; O107 3.20 8.36 16.94; Si177 4.24 8.14 18.22; C178 3.40 7.99 19.88; H179 2.63 7.22 19.91; H180 2.96 8.93 20.20; H181 4.17 7.72 20.62; C182 5.29 9.70 18.28; H183 5.77 9.82 19.25; H184 6.09 9.69 17.53; H185 4.66 10.57 18.11; C186 4.58 -0.18 22.72; C187 4.33 0.85 21.62; C188 5.57 1.66 21.27; C189 5.33 2.65 20.14; C190 6.57 3.41 19.69; C191 6.29 4.40 18.56; C192 5.48 5.62 19.00; C193 5.21 6.58 17.84; H194 3.69 -0.76 22.95; H195 4.90 0.31 23.65; H196 5.37 -0.88 22.43; H197 3.97 0.34 20.72; H198 3.52 1.53 21.93; H199 5.92 2.20 22.16; H200 6.38 0.97 21.00; H201 4.92 2.11 19.27; H202 4.55 3.35 20.44; H203 7.35 2.71 19.39; H204 7.00 3.96 20.55; H205 7.24 4.75 18.13; H206 5.75 3.89 17.74; H207 6.03 6.12 19.81; H208 4.53 5.29 19.43; H209 6.15 6.87 17.36; H210 4.62 6.04 17.08; H211 2.28 9.95 15.75; H212 2.72 9.31 16.67", "the surface after the step": "O57 2.73 8.53 13.07; Al73 2.83 8.33 14.95; O76 3.49 6.57 14.88; O82 0.97 8.01 15.20; O85 3.91 9.99 14.90; H211 2.95 8.57 16.56"}, "notes_on_the_results": {"doubts": ["In the saddle the molecule comes within 2.4 Å of its periodic image, so the values are those of a crowded layer."]}}, {"sort": "the group's removal with the co-reactant", "equation": "C₁₀H₂₃Si* + H₂ → C₁₀H₂₄Si + H*", "reacting_bonds": {"where_the_path's_search_began": "with its hydrogen going to an O atom bonded to one Al and one Si, for the second molecule that was tried", "bonds_to_form": ["Si177–H211", "H212–O107"], "bonds_to_break": ["H211–H212", "Si177–O107"]}, "outcome": "One saddle was found on the path.", "doubts": ["Some of these results are doubtful; see the notes after them."], "values": [{"quantity": "barrier, from the bound molecule to the highest saddle", "eV": {"r²SCAN+rVV10": 2.41, "HSE06-D3(BJ)": 2.39, "optB88-vdW": 2.46, "rev-vdW-DF2": 2.33, "ωB97M-V": 2.57}, "agreement": "The slab's 5 methods with dispersion span 0.24 eV, or 10% of r²SCAN+rVV10's value."}, {"quantity": "energy of the highest saddle, from the reactants apart", "eV": {"r²SCAN+rVV10": 2.25, "HSE06-D3(BJ)": 2.22, "optB88-vdW": 2.29, "rev-vdW-DF2": 2.22, "ωB97M-V": 2.36}, "agreement": "The slab's 5 methods with dispersion agree on the sign, and span 0.14 eV, or 6% of r²SCAN+rVV10's value."}, {"quantity": "reaction energy with all the products on the surface, from the reactants apart", "eV": {"r²SCAN+rVV10": 1.0, "HSE06-D3(BJ)": 0.91, "optB88-vdW": 0.97, "rev-vdW-DF2": 0.95, "ωB97M-V": 0.98}, "agreement": "The slab's 5 methods with dispersion agree on the sign, and span 0.09 eV, or 9% of r²SCAN+rVV10's value."}, {"quantity": "reaction energy with the by-product in the gas, from the reactants apart", "eV": {"r²SCAN+rVV10": 2.04, "HSE06-D3(BJ)": 2.03, "optB88-vdW": 2.52, "rev-vdW-DF2": 1.85, "ωB97M-V": 2.3}, "agreement": "The slab's 5 methods with dispersion agree on the sign, and span 0.67 eV, or 33% of r²SCAN+rVV10's value."}, {"quantity": "desorption energy of the by-product, which includes the surface's relaxation afterwards, with no barrier searched for", "eV": {"r²SCAN+rVV10": 1.04, "HSE06-D3(BJ)": 1.11, "optB88-vdW": 1.54, "rev-vdW-DF2": 0.9, "ωB97M-V": 1.31}, "agreement": "The slab's 5 methods with dispersion agree on the sign, and span 0.64 eV, or 62% of r²SCAN+rVV10's value."}], "states": [{"state": "the saddle", "is": "a saddle", "energy_eV": 2.25, "lengths_Å": {"Si177–H211": 1.75, "H212–O107": 1.1, "H211–H212": 1.16, "Si177–O107": 1.82}, "angles_deg": {"H212–H211–Si177": 76, "O107–Si177–H211": 72, "H211–H212–O107": 137, "Si177–O107–H212": 74}, "imaginary_wavenumber_per_cm": 814, "bonded_neighbours_Å": {"O107": "H212 1.10, Si177 1.82, Al73 1.84", "Si177": "H211 1.75, H212 1.85, O107 1.82, C193 1.89, C178 1.89, C182 1.93", "H211": "Si177 1.75", "H212": "O107 1.10, Si177 1.85"}, "bader_charges_e": {"O107": -1.53, "Si177": 2.98, "H211": -0.59, "H212": 0.5}, "gap_eV": {"r²SCAN+rVV10": 3.01, "HSE06-D3(BJ)": 3.74}, "dipole_e_Å": -0.49}, {"state": "the path's end", "is": "a minimum", "energy_eV": 1.0, "lengths_Å": {"Si177–H211": 1.49, "H212–O107": 0.96, "H211–H212": 2.0, "Si177–O107": 3.06}, "bonded_neighbours_Å": {"O107": "H212 0.96, Al73 1.77", "Si177": "H211 1.49, C178 1.88, C182 1.88, C193 1.89", "H211": "Si177 1.49", "H212": "O107 0.96"}, "bader_charges_e": {"O107": -1.41, "Si177": 2.88, "H211": -0.71, "H212": 0.56}, "gap_eV": {"r²SCAN+rVV10": 4.05, "HSE06-D3(BJ)": 4.89}, "dipole_e_Å": -0.24}, {"state": "the surface after the step", "is": "a minimum", "lengths_Å": {"H212–O107": 0.96}, "bonded_neighbours_Å": {"O107": "H212 0.96, Al73 1.78", "H212": "O107 0.96"}, "bader_charges_e": {"O107": -1.41, "H212": 0.57}, "gap_eV": {"r²SCAN+rVV10": 3.98, "HSE06-D3(BJ)": 4.84}, "band_edges_from_the_vacuum_eV": {"r²SCAN+rVV10": {"highest_filled": -6.17, "lowest_empty": -2.19}, "HSE06-D3(BJ)": {"highest_filled": -6.81, "lowest_empty": -1.97}}, "dipole_e_Å": -0.28}], "notes_on_the_results": {"doubts": ["By the adsorbed complex, O79–H106 parted too. The energies include that.", "Another proposed path, which might be lower, came to nothing in DFT. It reacted in another way first.", "In the saddle the molecule comes within 2.3 Å of its periodic image, so the values are those of a crowded layer."]}}], "rates": {"about": "Rates are by transition-state theory, from each named method's energies on r²SCAN+rVV10's structures, with a value for each temperature. The spread is the range of the methods' logarithms. rev-vdW-DF2 and optB88-vdW are close kin, so their agreement shows little. Gases are ideal, with their translation, rigid rotation, symmetry number and spin. Calculated vibrations are r²SCAN+rVV10's harmonic ones, of the whole molecule and of the surface's light atoms that it engages. A small imaginary one counts as real, and any under 50 cm⁻¹ is raised to that. Estimated vibrations come from a rule of ours, which turns a gas's rigid motions into soft vibrations and is fitted to calculated ones, so their prefactors are only typical ones. On 919 calculated states, most of them outside that fit, it misses the free energy's thermal part by 12% on average (about 13-fold in a rate at 280 °C), and by far more with bulky ligands, so it's shifted to match a like calculated state where there is one. Every site is taken to cover 0.2 nm², to match the calculated one, to ignore its neighbours and to trap each molecule that strikes it while it's empty. Desorption follows from that by detailed balance. “At once” marks a constant over kT/h, about 10¹³ s⁻¹, where this theory fails and no spread is given. A reaction's rate is how fast an unreacted site is converted for good, if that were its only reaction. A layer's group that leaves as a molecule counts as lost only once it's in the gas. The rate includes the wait for a molecule, so it can't exceed the collisions, and methods that all reach that limit may still differ on the barrier. Tunnelling, other conformers and a weakly bound molecule's free gliding are left out, so the spread isn't the whole error. These are single steps on an ideal face, and not rates of growth.", "celsius": [150, 250, 350, 450], "gas_pressure_Pa": 10, "log10_collisions_with_a_site_per_second": [5.3, 5.2, 5.2, 5.1], "the_whole_molecule": {"vibrations": "calculated", "entropy_of_adsorption_J_per_mol_K_at_250_C_and_1_bar": -96, "desorption": {"log10_rate_constant_per_second": {"r²SCAN+rVV10": ["at once", "at once", "at once", "at once"], "rev-vdW-DF2": ["at once", "at once", "at once", "at once"], "optB88-vdW": ["at once", "at once", "at once", "at once"], "HSE06-D3(BJ)": ["at once", "at once", "at once", "at once"], "ωB97M-V": [12.8, 13.0, "at once", "at once"]}}, "log10_share_of_sites_taken_if_it_did_not_react": {"r²SCAN+rVV10": [-8.1, -8.3, -8.4, -8.4], "rev-vdW-DF2": [-8.6, -8.7, -8.8, -8.8], "optB88-vdW": [-8.0, -8.2, -8.3, -8.4], "HSE06-D3(BJ)": [-8.0, -8.2, -8.3, -8.4], "ωB97M-V": [-7.5, -7.8, -8.0, -8.1], "spread": [1.1, 0.9, 0.8, 0.7]}}, "reactions": [{"equation": "C₁₀H₂₃OSi* + H₂ → C₁₀H₂₄OSi + H*", "vibrations": "calculated", "over_its_transition_state_from_the_bound_molecule": {"log10_prefactor_per_second_at_250_C": 11.5, "arrhenius_activation_energy_eV_at_250_C": {"r²SCAN+rVV10": 1.77, "rev-vdW-DF2": 1.73, "optB88-vdW": 1.83, "HSE06-D3(BJ)": 1.76, "ωB97M-V": 1.9}, "log10_rate_constant_per_second": {"r²SCAN+rVV10": [-9.6, -5.6, -2.9, -0.9], "rev-vdW-DF2": [-9.1, -5.1, -2.5, -0.6], "optB88-vdW": [-10.3, -6.1, -3.3, -1.3], "HSE06-D3(BJ)": [-9.5, -5.4, -2.7, -0.8], "ωB97M-V": [-11.1, -6.8, -3.8, -1.7], "spread": [2.0, 1.7, 1.3, 1.1]}}, "log10_reverse_rate_constant_per_second": {"r²SCAN+rVV10": [12.4, 12.4, 12.4, 12.4], "rev-vdW-DF2": [12.2, 12.3, 12.3, 12.3], "optB88-vdW": [12.1, 12.2, 12.2, 12.2], "HSE06-D3(BJ)": [11.9, 12.0, 12.0, 12.1], "ωB97M-V": [10.9, 11.2, 11.4, 11.6], "spread": [1.5, 1.2, 1.0, 0.8]}, "desorption_of_its_by_product": {"log10_prefactor_per_second_at_250_C": 20.9, "arrhenius_activation_energy_eV_at_250_C": {"r²SCAN+rVV10": 0.92, "optB88-vdW": 1.36, "HSE06-D3(BJ)": 0.95, "ωB97M-V": 1.19}, "log10_rate_constant_per_second": {"r²SCAN+rVV10": [9.9, 12.0, "at once", "at once"], "rev-vdW-DF2": [12.5, "at once", "at once", "at once"], "optB88-vdW": [4.8, 7.9, 9.9, 11.4], "HSE06-D3(BJ)": [9.5, 11.7, "at once", "at once"], "ωB97M-V": [6.8, 9.5, 11.3, 12.6], "spread": [7.7, null, null, null]}}, "log10_chance_that_a_colliding_molecule_reacts_before_it_leaves": {"r²SCAN+rVV10": [-25.5, -19.6, -16.4, -14.5], "rev-vdW-DF2": [-23.1, -19.1, -16.4, -14.5], "optB88-vdW": [-30.9, -23.9, -19.1, -15.7], "HSE06-D3(BJ)": [-25.0, -19.3, -16.2, -14.3], "ωB97M-V": [-28.0, -21.5, -17.4, -15.0], "spread": [7.8, 4.8, 2.9, 1.4]}, "log10_rate_per_site_per_second_if_it_were_the_only_reaction": {"r²SCAN+rVV10": [-20.2, -14.4, -11.3, -9.3], "rev-vdW-DF2": [-17.9, -13.9, -11.2, -9.3], "optB88-vdW": [-25.7, -18.7, -13.9, -10.6], "HSE06-D3(BJ)": [-19.7, -14.0, -11.1, -9.2], "ωB97M-V": [-22.8, -16.3, -12.2, -9.9], "spread": [7.8, 4.8, 2.8, 1.4]}}, {"equation": "C₁₀H₂₃Si* + H₂ → C₁₀H₂₄Si + H*", "vibrations": "calculated and estimated", "over_its_transition_state_from_the_bound_molecule": {"log10_prefactor_per_second_at_250_C": 11.4, "log10_rate_constant_per_second": {"r²SCAN+rVV10": [-16.9, -11.4, -7.8, -5.2], "rev-vdW-DF2": [-15.9, -10.7, -7.1, -4.6], "optB88-vdW": [-17.3, -11.8, -8.1, -5.4], "HSE06-D3(BJ)": [-16.6, -11.2, -7.6, -5.0], "ωB97M-V": [-18.7, -12.9, -9.0, -6.2], "spread": [2.8, 2.2, 1.9, 1.6]}}, "log10_rate_per_site_per_second_if_it_were_the_only_reaction": {"r²SCAN+rVV10": [-24.9, -19.7, -16.2, -13.6], "rev-vdW-DF2": [-24.5, -19.4, -15.9, -13.4], "optB88-vdW": [-25.4, -20.1, -16.5, -13.9], "HSE06-D3(BJ)": [-24.5, -19.4, -15.9, -13.4], "ωB97M-V": [-26.2, -20.8, -17.0, -14.4], "spread": [1.7, 1.4, 1.1, 1.0]}}]}, "notes_on_the_results": {"doubts": ["The layer is crowded, in that its weakest molecule gains 0.5 eV less than a lone one in r²SCAN+rVV10. Any one molecule's loss can relieve that, so a fast loss may only thin the layer.", "One of the face's protons moved to, or well towards, another atom under the bound molecule. The binding includes that, and no barrier to it was searched for."]}, "run_times": ["r²SCAN+rVV10 relaxation, with the learned potential PET-MAD choosing the steps, 9 runs (176 to 212 atoms): 55 to 249 s each on 16 vCPUs (AMD EPYC, Intel Xeon).", "r²SCAN+rVV10 single point, with a search for lower electronic states, 15 runs (176 to 212 atoms): 62 to 393 s each on 16 vCPUs (AMD EPYC, Intel Xeon).", "r²SCAN+rVV10 relaxation of a molecule in the DFT code, with the learned potential PET-MAD choosing the steps (2 atoms): 13 s on 8 vCPUs (AMD EPYC).", "r²SCAN+rVV10 single point of a molecule in the DFT code, with a search for lower electronic states (2 atoms): 18 s on 8 vCPUs (AMD EPYC).", "search for the step's paths with the learned potential PET-MAD and D3(BJ), 2 runs (212 atoms): 3,484 to 4,949 s each on 32 vCPUs (AMD EPYC, Intel Xeon).", "r²SCAN+rVV10 search for saddles and their ends in the DFT code, with the learned potential PET-MAD choosing the steps, 2 runs (212 atoms): 1,255 to 2,377 s each on 16 vCPUs (AMD EPYC, Intel Xeon).", "r²SCAN+rVV10 relaxation of a molecule in the DFT code, with the learned potential PET-MAD choosing the steps, 2 runs (35 to 36 atoms): 57 to 81 s each on 16 vCPUs (AMD EPYC).", "r²SCAN+rVV10 single point of a molecule in the DFT code, with a search for lower electronic states, 2 runs (35 to 36 atoms): 123 to 183 s each on 16 vCPUs (Intel Xeon).", "anneals by molecular dynamics, and relaxations with a learned potential, and not DFT, 2 runs (176 to 177 atoms): 64 to 73 s each on one shared H100.", "rev-vdW-DF2 single point of a molecule in the DFT code, with a search for lower electronic states (2 atoms): 10 s on 8 vCPUs (AMD EPYC).", "optB88-vdW single point of a molecule in the DFT code, with a search for lower electronic states (2 atoms): 10 s on 8 vCPUs (AMD EPYC).", "HSE06-D3(BJ) single point of a molecule in the DFT code, with a search for lower electronic states (2 atoms): 9 s on 8 vCPUs (AMD EPYC).", "ωB97M-V single point of a molecule in the DFT code, with a search for lower electronic states (2 atoms): 25 s on 8 vCPUs (AMD EPYC).", "rev-vdW-DF2 single point of a molecule in the DFT code, with a search for lower electronic states, 2 runs (35 to 36 atoms): 36 to 100 s each on 16 vCPUs (AMD EPYC, Intel Xeon).", "optB88-vdW single point of a molecule in the DFT code, with a search for lower electronic states, 2 runs (35 to 36 atoms): 62 to 66 s each on 16 vCPUs (AMD EPYC, Intel Xeon).", "HSE06-D3(BJ) single point of a molecule in the DFT code, with a search for lower electronic states, 2 runs (35 to 36 atoms): 152 to 240 s each on 16 vCPUs (AMD EPYC, Intel Xeon).", "ωB97M-V single point of a molecule in the DFT code, with a search for lower electronic states, 2 runs (35 to 36 atoms): 177 to 1,279 s each on 16 vCPUs (AMD EPYC, Intel Xeon).", "rev-vdW-DF2 single point, with a search for lower electronic states (210 atoms): 62 s on 16 vCPUs (AMD EPYC).", "optB88-vdW single point, with a search for lower electronic states (210 atoms): 241 s on 16 vCPUs (Intel Xeon).", "HSE06-D3(BJ) single point, with a search for lower electronic states (210 atoms): 582 s on 16 vCPUs (Intel Xeon).", "ωB97M-V single point, with a search for lower electronic states (210 atoms): 1,192 s on 16 vCPUs (AMD EPYC).", "rev-vdW-DF2 single points on 4 structures in the DFT code, with a search for lower electronic states, 2 runs (212 atoms): 304 to 339 s each on 16 vCPUs (AMD EPYC, Intel Xeon).", "optB88-vdW single points on 4 structures in the DFT code, with a search for lower electronic states, 2 runs (212 atoms): 300 to 728 s each on 16 vCPUs (AMD EPYC, Intel Xeon).", "HSE06-D3(BJ) single points on 4 structures in the DFT code, with a search for lower electronic states, 2 runs (212 atoms): 933 to 2,780 s each on 16 vCPUs (AMD EPYC, Intel Xeon).", "ωB97M-V single points on 4 structures in the DFT code, with a search for lower electronic states, 2 runs (212 atoms): 2,473 to 9,144 s each on 16 vCPUs (AMD EPYC, Intel Xeon).", "r²SCAN+rVV10 force constants by finite differences in the DFT code, 19 runs (36 to 212 atoms): 233 to 4,870 s each on 16 vCPUs (AMD EPYC, Intel Xeon).", "r²SCAN+rVV10 force constants by finite differences in the DFT code (2 atoms): 25 s on 8 vCPUs (AMD EPYC)."]}